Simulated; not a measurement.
{"formula": "BaSn2S3", "space_group": "P2_1/m", "property": "effective masses", "method": {"name": "r²SCAN+rVV10 without spin–orbit coupling or phonons, as the bare bands' conductivity masses, averaged over each edge's carriers at 300 K", "program": "The DFT code and BoltzTraP2 26.3.1", "known_error": "In our tests against HSE06 with spin–orbit coupling, r²SCAN's mean masses were 8% off for the electrons of 12 semiconductors and 13% off for the holes of nine, which were mostly too light."}, "notes": ["A carrier's mass is the harmonic mean over directions.", "The distance to the next band is the least at one k-point, among the states within 0.1 eV of the edge.", "Spin–orbit coupling on its heavy atoms can change the masses markedly.", "Coordinates of k are in the reciprocal axes of the conventional cell.", "The remaining notes are on the crystal's structure and ground state.", "The gap in r²SCAN+rVV10 is typically 20 to 30% too narrow, by our tests."], "caution": "The crystal's structure or ground state is in some doubt; see the notes after the results.", "structure": {"cell": {"a": 6.162, "b": 13.522, "c": 11.844, "beta": 100.9}, "sites": [["Ba", "2e", 0.1207, 0.25, 0.476], ["Ba", "4f", 0.2067, 0.0782, 0.871], ["Sn", "2e", 0.6169, 0.25, 0.7933], ["Sn", "2e", 0.8427, 0.25, 0.1009], ["Sn", "4f", 0.2212, 0.5511, 0.4488], ["Sn", "4f", 0.4547, 0.1142, 0.2266], ["S", "2e", 0.2484, 0.25, 0.0701], ["S", "2e", 0.5725, 0.25, 0.3785], ["S", "2e", 0.9597, 0.25, 0.7174], ["S", "4f", 0.0876, 0.0792, 0.2897], ["S", "4f", 0.2576, 0.6069, 0.0505], ["S", "4f", 0.408, 0.0714, 0.6138]], "relaxed_in": "r²SCAN+rVV10", "starting_structure": "a measured one from the Crystallography Open Database"}, "values": {"electron_mass_mₑ": 0.57, "electron_masses_by_direction_mₑ": {"along a": 0.21, "along b": 2.5, "normal to the ab plane": 9.7}, "electron_density_of_states_mass_mₑ": 1.3, "effective_density_of_conduction_states_at_300_K_per_cm3": 3.8e+19, "conduction_bottom_at": "zone-boundary point k = (0.5, 0, −0.5)", "distance_to_the_next_conduction_band_eV": 0.0, "hole_mass_mₑ": 0.72, "hole_masses_by_direction_mₑ": {"at 9° from [101]": 0.53, "along b": 0.55, "at 26° from [10−1]": 2.4}, "hole_density_of_states_mass_mₑ": 0.83, "effective_density_of_valence_states_at_300_K_per_cm3": 1.9e+19, "valence_top_at": "zone-boundary point k = (0.5, 0, −0.5)", "distance_to_the_next_valence_band_eV": 0.27}, "ground_state": {"method": "r²SCAN+rVV10", "program": "dft", "energy_above_hull_meV_per_atom": 0, "magnetic_order": "none"}, "notes_on_the_results": {"notes": ["The remaining notes are on the crystal's structure and ground state.", "Learned potentials relaxed some other structures of this formula and put them higher, and DFT didn't calculate them, so one may still be lower."]}, "run_times": {"this_property": ["r²SCAN+rVV10 single point with band energies, 6 runs (36 atoms, 12 k-points): from 22 s (bands at 24 k-points) to 2.0 min (bands at 320 k-points) on 16 vCPUs (AMD EPYC), summing to 8.8 min.", "BoltzTraP2, band interpolation and Boltzmann transport (36 atoms, 8 bands, 659 irreducible k-points): 11 s on 4 vCPUs (AMD EPYC).", "Together these used 2.4 vCPU-hours."]}}